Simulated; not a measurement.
{"formula": "Cu2NiSn", "space_group": "Fm-3m", "property": "formation and cohesive energy", "units": {"formation energy": "eV per atom", "cohesive energy": "eV per atom"}, "notes": ["These energies are for 0 K, without zero-point motion, and without spin–orbit coupling unless their method names it.", "The starting structure is a calculated one from the Materials Project, with 4 atoms in the primitive cell.", "Each ground state has the lowest of a few collinear magnetic orders, which needn't be the real crystal's.", "A method without structure_from relaxed the crystal itself. Its time sums all of its runs on this crystal, with any search of magnetic orders. A method with structure_from starts from that ground state, whose runs its time leaves out, and so does one with relaxed_again_from, which then relaxes the crystal by its own method. Runs on elements and free atoms, which many crystals share, are mostly left out too. Machines differ, so like runs' times can differ severalfold. K-points are counted before symmetry."], "notes_on_several_methods": [{"methods": ["r²SCAN", "r²SCAN+D3", "r²SCAN+D4", "r²SCAN, corrected for spin–orbit coupling"], "note": "r²SCAN puts grey tin, the reference for Sn, too far below white tin, so a metal's formation energy can be about 0.1 eV too high for each Sn atom."}, {"methods": ["B3LYP", "HSE06", "HSE06+D3", "HSEsol", "PBE0", "r²SCAN0", "r²SCANh", "HSE06, corrected for spin–orbit coupling"], "note": "Elemental Ni's magnetic order and energy are in doubt, since its d orbitals have several states. In our tests in HSE06, a ferromagnet of lower symmetry lay 0.05 eV per atom below the cubic one that was compared."}], "calculated": {"learned potentials": [{"method": "MACE-MPA-0 (a learned potential that was trained on PBE), at its own relaxed structure and not DFT's", "program": "UPET 0.3.1; MACE 0.3.16; ASE 3.30", "values": {"formation energy": 0.036}, "vCPU_hours": 0.64, "longest_run": "The learned potentials MACE-MPA-0, PET-MAD, PET-OMat and PET-OMATPES, relaxation in each (56 atoms): 50 s on 4 vCPUs (AMD EPYC)", "time_is_shared_with": ["PET-OMATPES", "PET-OMat"]}, {"method": "PET-OMat (a learned potential that was trained on PBE), at its own relaxed structure and not DFT's", "program": "UPET 0.3.1; MACE 0.3.16; ASE 3.30", "values": {"formation energy": 0.028}, "vCPU_hours": 0.64, "longest_run": "The learned potentials MACE-MPA-0, PET-MAD, PET-OMat and PET-OMATPES, relaxation in each (56 atoms): 50 s on 4 vCPUs (AMD EPYC)", "time_is_shared_with": ["PET-OMATPES", "MACE-MPA-0"]}, {"method": "PET-OMATPES (a learned potential that was trained on r²SCAN), at its own relaxed structure and not DFT's", "program": "UPET 0.3.1; MACE 0.3.16; ASE 3.30", "values": {"formation energy": 0.084}, "vCPU_hours": 0.64, "longest_run": "The learned potentials MACE-MPA-0, PET-MAD, PET-OMat and PET-OMATPES, relaxation in each (56 atoms): 50 s on 4 vCPUs (AMD EPYC)", "time_is_shared_with": ["PET-OMat", "MACE-MPA-0"]}], "the local density approximation": [{"method": "LDA", "program": "our DFT code", "notes": ["Its PAW files were made for PBE, and in tests two programs' LDA formation energies typically differed by 0.01 eV per atom, and by 0.02 in oxides."], "values": {"formation energy": 0.026}, "magnetic_order": "none", "vCPU_hours": 0.067, "longest_run": "Our DFT code, LDA relaxation (4 atoms, 16×16×16 k-mesh, 5 steps): 9 s on 4 vCPUs (AMD EPYC)"}], "GGAs": [{"method": "AM05", "program": "VASP 6.6.1", "values": {"formation energy": 0.002}, "magnetic_order": "none"}, {"method": "BLYP", "program": "our DFT code", "values": {"formation energy": 0.165}, "magnetic_order": "none", "vCPU_hours": 0.061, "longest_run": "Our DFT code, BLYP single point (8 atoms, 256 k-points, spin-polarised, light settings): 10 s on 4 vCPUs (AMD EPYC)"}, {"method": "PBE", "program": "VASP 6.6.1", "values": {"formation energy": 0.045}, "magnetic_order": "none"}, {"method": "PBE", "program": "our DFT code", "values": {"formation energy": 0.049}, "magnetic_order": "none", "vCPU_hours": 0.057, "longest_run": "Our DFT code, PBE relaxation (4 atoms, 16×16×16 k-mesh, 5 steps): 10 s on 4 vCPUs (AMD EPYC)"}, {"method": "PBEsol", "program": "our DFT code", "values": {"formation energy": 0.022}, "magnetic_order": "none", "vCPU_hours": 0.071, "longest_run": "Our DFT code, PBEsol single point (8 atoms, 432 k-points, spin-polarised, light settings): 11 s on 4 vCPUs (AMD EPYC)"}, {"method": "PBEsol", "program": "VASP 6.6.1", "values": {"formation energy": 0.02}, "magnetic_order": "none"}, {"method": "revPBE", "program": "our DFT code", "values": {"formation energy": 0.056}, "magnetic_order": "none", "vCPU_hours": 0.057, "longest_run": "Our DFT code, revPBE single point (8 atoms, 256 k-points, spin-polarised, light settings): 8 s on 4 vCPUs (AMD EPYC)"}, {"method": "RPBE", "program": "our DFT code", "values": {"formation energy": 0.059}, "magnetic_order": "none", "vCPU_hours": 0.057, "longest_run": "Our DFT code, RPBE relaxation (4 atoms, 15×15×15 k-mesh, 4 steps): 6 s on 4 vCPUs (AMD EPYC)"}], "GGAs with dispersion forces": [{"method": "BEEF-vdW", "program": "VASP 6.6.1", "values": {"formation energy": 0.047}, "magnetic_order": "none"}, {"method": "optB86b-vdW", "program": "VASP 6.6.1", "values": {"formation energy": 0.035}, "magnetic_order": "none"}, {"method": "optB88-vdW", "program": "VASP 6.6.1", "values": {"formation energy": 0.067}, "magnetic_order": "none"}, {"method": "PBE+D3", "program": "our DFT code", "values": {"formation energy": 0.023}, "magnetic_order": "none", "vCPU_hours": 0.068, "longest_run": "Our DFT code, PBE+D3 single point (8 atoms, 432 k-points, spin-polarised, light settings): 12 s on 4 vCPUs (AMD EPYC)"}, {"method": "rev-vdW-DF2", "program": "VASP 6.6.1", "values": {"formation energy": 0.037}, "magnetic_order": "none"}, {"method": "revPBE+D3", "program": "our DFT code", "values": {"formation energy": 0.018}, "magnetic_order": "none", "vCPU_hours": 0.07, "longest_run": "Our DFT code, revPBE+D3 single point (8 atoms, 432 k-points, spin-polarised, light settings): 9 s on 4 vCPUs (AMD EPYC)"}, {"method": "rVV10", "program": "VASP 6.6.1", "values": {"formation energy": 0.08}, "magnetic_order": "none"}, {"method": "vdW-DF-cx", "program": "VASP 6.6.1", "values": {"formation energy": 0.023}, "magnetic_order": "none"}, {"method": "vdW-DF2", "program": "VASP 6.6.1", "values": {"formation energy": 0.174}, "magnetic_order": "none"}, {"method": "vdW-DF3-opt2", "program": "VASP 6.6.1", "values": {"formation energy": 0.038}, "magnetic_order": "none"}, {"method": "BEEF-vdW, with its ensemble's spread", "program": "VASP 6.6.1", "relaxed_again_from": "r²SCAN", "uncertainty_of_the_calculation": {"formation energy": 0.09}, "values": {"formation energy": 0.047}}], "meta-GGAs": [{"method": "LAK", "program": "VASP 6.6.1", "values": {"formation energy": 0.144}, "magnetic_order": "none"}, {"method": "MS2", "program": "VASP 6.6.1", "values": {"formation energy": 0.026}, "magnetic_order": "none"}, {"method": "OFR2", "program": "VASP 6.6.1", "notes": ["In our tests this functional took one or more elements, which it isn't run on, to energies that seem too low by over 0.1 eV per atom. A compound could do the same."], "values": {"formation energy": 0.064}, "magnetic_order": "none"}, {"method": "r²SCAN", "program": "our DFT code", "values": {"formation energy": 0.076, "cohesive energy": 3.85}, "magnetic_order": "none", "vCPU_hours": 0.071, "longest_run": "Our DFT code, r²SCAN single point (8 atoms, 432 k-points, spin-polarised, light settings): 8 s on 4 vCPUs (AMD EPYC)"}, {"method": "r²SCAN", "program": "VASP 6.6.1", "values": {"formation energy": 0.078, "cohesive energy": 3.83}, "magnetic_order": "none"}, {"method": "r²SCAN", "program": "ABINIT 10.8.3", "values": {"formation energy": 0.073}, "magnetic_order": "none"}, {"method": "r²SCAN+D3", "program": "our DFT code", "values": {"formation energy": 0.058}, "magnetic_order": "none", "vCPU_hours": 0.073, "longest_run": "Our DFT code, r²SCAN+D3 single point (8 atoms, 432 k-points, spin-polarised, light settings): 18 s on 4 vCPUs (AMD EPYC)"}, {"method": "r²SCAN+D4", "program": "our DFT code", "values": {"formation energy": 0.063}, "magnetic_order": "none", "vCPU_hours": 0.076, "longest_run": "Our DFT code, r²SCAN+D4 single point (8 atoms, 432 k-points, spin-polarised, light settings): 14 s on 4 vCPUs (AMD EPYC)"}, {"method": "r²SCAN+rVV10", "program": "our DFT code", "values": {"formation energy": 0.054, "cohesive energy": 4.11}, "magnetic_order": "none", "vCPU_hours": 0.12, "longest_run": "Our DFT code, r²SCAN+rVV10 single point (8 atoms, 432 k-points, spin-polarised, light settings): 18 s on 4 vCPUs (AMD EPYC)"}, {"method": "r²SCAN+rVV10, corrected for spin–orbit coupling", "program": "our DFT code", "structure_from": "r²SCAN+rVV10", "spin_orbit_shift_from": {"formation energy": "r²SCAN+rVV10+SOC in our DFT code", "cohesive energy": "r²SCAN+rVV10+SOC in our DFT code"}, "values": {"formation energy": 0.055}, "vCPU_hours": 0.027, "longest_run": "Our DFT code, r²SCAN+rVV10+SOC single point with density of states (4 atoms, 14×14×14 k-mesh): 6 s on 16 vCPUs (AMD EPYC)"}, {"method": "r²SCAN, corrected for spin–orbit coupling", "program": "our DFT code", "structure_from": "r²SCAN", "spin_orbit_shift_from": {"formation energy": "r²SCAN+SOC in our DFT code", "cohesive energy": "r²SCAN+SOC in our DFT code"}, "values": {"formation energy": 0.078}, "vCPU_hours": 0.022, "longest_run": "Our DFT code, r²SCAN+SOC single point with density of states (4 atoms, 14×14×14 k-mesh): 5 s on 16 vCPUs (AMD EPYC)"}], "hybrid functionals": [{"method": "B3LYP", "program": "our DFT code", "values": {"formation energy": 0.111}, "magnetic_order": "none", "vCPU_hours": 1.1, "longest_run": "Our DFT code, B3LYP relaxation (4 atoms, 432 k-points, 5 steps): 76 s on 16 vCPUs (AMD EPYC)"}, {"method": "HSE06", "program": "our DFT code", "values": {"formation energy": 0.006}, "magnetic_order": "none", "vCPU_hours": 1.0, "longest_run": "Our DFT code, HSE06 relaxation (4 atoms, 432 k-points, 4 steps): 90 s on 16 vCPUs (AMD EPYC)", "notes_on_the_results": {"notes": ["Its formation energy is from fcc Cu (space group Fm-3m), fcc Ni (space group Fm-3m, antiferromagnetic in the lowest state that our search found in HSE06, unlike the real metal) and grey Sn (space group Fd-3m)."]}}, {"method": "HSE06+D3", "program": "our DFT code", "values": {"formation energy": -0.069}, "magnetic_order": "ferromagnetic, too faint to trust", "vCPU_hours": 2.5, "longest_run": "Our DFT code, HSE06+D3 relaxation (4 atoms, 432 k-points, spin-polarised, 4 steps): 3.5 min on 16 vCPUs (Intel Xeon)"}, {"method": "HSEsol", "program": "our DFT code", "values": {"formation energy": -0.024}, "magnetic_order": "none", "vCPU_hours": 0.99, "longest_run": "Our DFT code, HSEsol relaxation (4 atoms, 432 k-points, 4 steps): 93 s on 16 vCPUs (Intel Xeon)"}, {"method": "PBE0", "program": "our DFT code", "values": {"formation energy": 0.006}, "magnetic_order": "none", "vCPU_hours": 1.4, "longest_run": "Our DFT code, PBE0 relaxation (4 atoms, 432 k-points, 4 steps): 1.8 min on 16 vCPUs (Intel Xeon)", "notes_on_the_results": {"notes": ["Its formation energy is from fcc Cu (space group Fm-3m), fcc Ni (space group Fm-3m, antiferromagnetic in the lowest state that our search found in PBE0, unlike the real metal) and grey Sn (space group Fd-3m)."]}}, {"method": "r²SCAN0", "program": "our DFT code", "values": {"formation energy": 0.075}, "magnetic_order": "none", "vCPU_hours": 1.5, "longest_run": "Our DFT code, r²SCAN0 single point (4 atoms, 432 k-points, spin-polarised): 2.2 min on 16 vCPUs (Intel Xeon)", "notes_on_the_results": {"notes": ["Its formation energy is from fcc Cu (space group Fm-3m), fcc Ni (space group Fm-3m, antiferromagnetic in the lowest state that our search found in r²SCAN0, unlike the real metal) and grey Sn (space group Fd-3m)."]}}, {"method": "r²SCANh", "program": "our DFT code", "values": {"formation energy": 0.055}, "magnetic_order": "ferromagnetic", "vCPU_hours": 1.9, "longest_run": "Our DFT code, r²SCANh relaxation (4 atoms, 432 k-points, spin-polarised, 3 steps): 2.8 min on 16 vCPUs (Intel Xeon)"}, {"method": "HSE06, corrected for spin–orbit coupling", "program": "our DFT code", "structure_from": "HSE06", "spin_orbit_shift_from": {"formation energy": "r²SCAN+SOC in our DFT code"}, "values": {"formation energy": 0.007}, "vCPU_hours": 0.053, "longest_run": "Our DFT code, r²SCAN+SOC single point with density of states (4 atoms, 14×14×14 k-mesh): 12 s on 16 vCPUs (Intel Xeon)", "notes_on_the_results": {"notes": ["Its formation energy is from fcc Cu (space group Fm-3m), fcc Ni (space group Fm-3m, antiferromagnetic in the lowest state that our search found in HSE06, unlike the real metal) and grey Sn (space group Fd-3m)."]}}], "the RPA": [{"method": "RPA", "program": "VASP 6.6.1", "structure_from": "r²SCAN", "qualified_as": {"formation energy": "from white Sn"}, "uncertainty_of_the_calculation": {"formation energy": 0.04, "cohesive energy": 0.17}, "notes": ["The RPA's orbitals, r²SCAN's and not PBEsol's, were chosen here partly because they matched measured energies and volumes slightly better, in tests that may have included this crystal."], "values": {"formation energy": -0.03, "cohesive energy": 3.54}}]}, "without_a_value": [{"methods": ["PBE+U in our DFT code"], "why": "Our set-up doesn't run it: PBE+U's Hubbard U and elements' energies were fitted to oxides, and don't hold in an alloy."}, {"methods": ["SCAN in VASP"], "why": "Our set-up doesn't run it."}, {"methods": ["revTPSS in VASP"], "why": "Our set-up doesn't run it."}, {"methods": ["r²SCAN-L in VASP"], "why": "Our set-up doesn't run it."}, {"methods": ["AFQMC on cohesion, on r²SCAN in our DFT code"], "why": "Our set-up doesn't run it: This set-up of AFQMC has no energy for a free atom of Ni."}, {"methods": ["diffusion Monte Carlo on cohesion, on r²SCAN in our DFT code"], "why": "Our set-up doesn't run it: As it's set up here, diffusion Monte Carlo takes only an insulator without moments, and this crystal isn't one."}]}